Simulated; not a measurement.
{"formula": "Cs6K3AlBi4", "space_group": "P6_3/mmc", "property": "relaxed structure and formation energy", "method": {"name": "r²SCAN+rVV10", "program": "dft"}, "notes": ["A learned potential took the relaxation's first steps, and DFT finished it. No distortion of lower symmetry was looked for, except any that an order of spins or orbitals brings, so the crystal may be unstable against one.", "The values with spin–orbit coupling rest on a further run, with no atom moved. All the others leave it out.", "The hull is built from a list of measured and predicted phases of these elements, in the same method. Most of those were relaxed by a learned potential and then loosely by DFT, which in a few left the potential's cell as it was.", "Without spin–orbit coupling, which lowers free atoms of Tl, Pb, Bi and Po, the cohesive energy is too high.", "A label such as Bi1 counts that element's sites, in the structure's order.", "The formation energy is relative to bcc Cs, bcc K, fcc Al and rhombohedral Bi.", "Our list of phases has no other structure of this formula, so none was compared.", "Its band edges weren't searched for again with spin–orbit coupling, so its gap with that may be too wide. Its two gaps alone don't show whether spin–orbit coupling has inverted the bands.", "Without spin–orbit coupling, the gap in r²SCAN+rVV10 of a compound of Pb, Bi or Po can be far wider than the real one, as it is in PbTe and Bi₂Te₃.", "With spin–orbit coupling a gap in r²SCAN+rVV10 is usually too narrow, unless the bands are inverted, so it needn't be nearer the real one than the gap without."], "values": {"formation_energy_eV_per_atom": -0.568, "energy_above_hull_meV_per_atom": 0, "cohesive_energy_eV_per_atom": 2.09, "band_gap_eV": 0.71, "gap_is_direct": true, "least_direct_gap_eV": 0.71, "density_g_per_cm3": 4.74, "volume_Å3_per_atom": 44.51, "magnetic_order": "none", "formation_energy_with_spin_orbit_eV_per_atom": -0.559, "band_gap_with_spin_orbit_eV": 0.49, "least_direct_gap_with_spin_orbit_eV": 0.49, "dimensions_of_bonding": 3, "is_polar": false, "nearest_neighbours_Å": {"Al–Bi": 2.73, "K–Bi": 3.63, "Cs–K": 3.81}, "neighbours": {"Cs": "3 K (1 at 3.81 and 2 at 4.27 Å), 5 Bi (2 at 4.05, 1 at 4.06 and 2 at 4.26 Å), 5 Cs (2 at 4.12, 2 at 4.15 and 1 at 4.88 Å) and 1 Al at 4.14 Å", "K": "4 Bi (2 at 3.63 and 2 at 3.71 Å), 6 Cs (2 at 3.81 and 4 at 4.27 Å), 2 K at 3.98 Å and 1 Al at 4.12 Å", "Al": "3 Bi at 2.73 Å, 3 K at 4.12 Å and 6 Cs at 4.14 Å", "Bi1": "6 K at 3.71 Å and 6 Cs at 4.06 Å [icosahedron]", "Bi2": "1 Al at 2.73 Å, 2 K at 3.63 Å and 8 Cs (4 at 4.05 and 4 at 4.26 Å)"}, "lowest_mixture_of_other_formulas": [{"formula": "Cs6AlBi3", "space_group": "P2_1/m", "share_of_atoms": 0.595, "formation_energy_eV_per_atom": -0.56, "structure_is_by_analogy": true}, {"formula": "CsK2Bi", "space_group": "Fm-3m", "share_of_atoms": 0.286, "formation_energy_eV_per_atom": -0.552, "structure_is_from": "the Materials Project"}, {"formula": "K6AlBi3", "space_group": "P2_1/m", "share_of_atoms": 0.119, "formation_energy_eV_per_atom": -0.493, "structure_is_by_analogy": true}], "energy_above_that_mixture_meV_per_atom": -19}, "structure": {"cell": {"a": 11.11, "c": 11.659}, "sites": [["Cs", "12k", 0.2097, 0.4194, 0.5409], ["K", "6h", 0.1193, 0.2386, 0.25], ["Al", "2c", "1/3", "2/3", 0.25], ["Bi", "2a", 0, 0, 0], ["Bi", "6h", 0.4752, 0.9504, 0.25]], "relaxed_in": "r²SCAN+rVV10", "before_relaxation": {"source": "a guess, made by putting other elements into another crystal's structure, and relaxing or resizing it with learned potentials", "space_group": "P6_3/mmc", "cell": {"a": 11.266, "c": 11.767}, "sites": [["Cs", "12k", 0.2088, 0.4176, 0.5416], ["K", "6h", 0.1185, 0.237, 0.25], ["Al", "2c", "1/3", "2/3", 0.25], ["Bi", "2a", 0, 0, 0], ["Bi", "6h", 0.4739, 0.9478, 0.25]]}}, "notes_on_the_results": {"notes": ["The relaxed crystal is itself among the listed phases, one built by analogy with a form of Cs₆K₃AlSb₄.", "No moments survive from a start with parallel spins.", "The band gap is direct, at Γ."], "on_the_method": {"known_error": "On compounds with a large volume per atom in our tests, it missed measured formation enthalpies by 0.06 eV per atom and volumes by 1.7% on average. Its competing phases and elements may have used any of our builds. Put on one zero, their energies agreed within 0.13 meV per atom in nine of ten, but about one magnetic run in fifty ended in another state."}}, "run_times": {"relaxation_and_ground_state": ["The learned potential PET-MAD, first guess at the structure, which DFT may not use (28 atoms): 16 s on 4 vCPUs (AMD EPYC).", "r²SCAN+rVV10 single point (28 atoms, 2×2×2 k-mesh, spin-polarised): 75 s on 4 vCPUs (Intel Xeon).", "r²SCAN+rVV10 single point (28 atoms, 3×3×3 k-mesh): 18 s on 16 vCPUs (Intel Xeon).", "r²SCAN+rVV10 relaxation, 2 runs (28 atoms): 40 s (3×3×3 k-mesh, 6 steps) and 41 s (4×4×4 k-mesh, 2 steps) on 16 vCPUs (Intel Xeon).", "r²SCAN+rVV10 single point with band energies, 2 runs (28 atoms, 3×3×3 k-mesh): 18 s (bands at 3 k-points) and 55 s (bands at 39 k-points) on 16 vCPUs (Intel Xeon).", "r²SCAN+rVV10+SOC single point with band energies (28 atoms, 3×3×3 k-mesh, bands at 9 k-points): 38 s on 16 vCPUs (Intel Xeon).", "Together these used 62 vCPU-minutes."]}}